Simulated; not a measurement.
{"material": "amorphous C₅₅H₃₅Si₁₀ at 2.283 g/cm³", "nominal_atomic_percent": {"C": 55.0, "H": 35.0, "Si": 10.0}, "how_its_cells_were_made": "Learned potentials (NEPs) cooled 6 melts of about 132 atoms (starting temperature 4000 K) at 8.8 to 35 K/ps, at the stated density. Of several coolings of each, the amorphous one of lowest energy was annealed by the learned potential PET-MAD. The amorphous ones were 6 from NEP89. VASP, in r²SCAN+rVV10 without spin, then relaxed each glass's atoms at 0 K. Springs hindered gas molecules from forming while it was hot. The density is an input. So fast a quench leaves far more dangling bonds than a real film has, and the composition may really crystallise or unmix.", "cell": "Number 4 of 6. One cell's values scatter about the glass's.", "atoms_in_the_cell": {"C": 72, "H": 46, "Si": 13}, "structure": {"method": "A learned potential's quench, last relaxed in r²SCAN+rVV10 by our DFT code.", "cubic_cell_side_angstrom": 9.755, "positions_angstrom": {"C": [[5.77, 6.01, 3.14], [2.24, 6.49, 8.54], [4.63, 1.0, 7.89], [5.89, 3.44, 0.69], [0.45, 6.09, 5.17], [9.5, 5.11, 7.31], [9.44, 7.13, 3.11], [6.34, 5.45, 1.97], [1.05, 8.36, 1.41], [3.34, 8.28, 6.66], [2.04, 5.48, 1.11], [9.49, 2.3, 5.77], [7.82, 5.67, 1.8], [3.55, 7.45, 0.57], [5.66, 1.77, 8.63], [1.47, 2.59, 7.38], [4.62, 9.36, 8.55], [1.92, 0.56, 9.6], [6.7, 2.56, 1.46], [9.41, 1.48, 4.61], [6.27, 6.9, 9.5], [3.93, 9.1, 5.56], [3.62, 3.66, 5.05], [2.25, 4.23, 8.65], [3.11, 7.48, 8.95], [7.5, 9.51, 8.79], [9.34, 0.04, 4.6], [3.32, 6.23, 1.38], [4.28, 4.19, 6.32], [7.84, 7.59, 5.15], [4.31, 8.46, 2.66], [3.3, 2.16, 5.04], [1.01, 2.23, 1.05], [3.29, 1.5, 3.65], [8.1, 2.12, 8.22], [0.66, 5.8, 6.63], [8.3, 5.51, 0.4], [5.72, 8.91, 3.07], [8.11, 0.61, 1.23], [0.47, 1.62, 6.93], [0.2, 3.26, 3.1], [7.81, 6.81, 9.59], [0.51, 0.99, 1.5], [1.2, 9.73, 0.91], [9.67, 8.52, 7.9], [7.26, 1.54, 0.71], [4.63, 9.61, 0.34], [0.45, 8.36, 2.78], [3.6, 8.43, 8.03], [5.26, 2.87, 9.27], [0.47, 8.62, 5.0], [8.04, 9.15, 0.46], [1.85, 1.93, 9.69], [5.69, 4.77, 0.86], [8.6, 9.56, 7.67], [2.54, 7.22, 6.28], [9.33, 7.3, 4.72], [2.04, 5.33, 9.39], [8.13, 7.85, 0.87], [9.02, 2.06, 3.33], [4.12, 8.5, 1.17], [9.09, 0.87, 2.34], [7.03, 1.27, 8.98], [1.5, 8.48, 3.9], [2.17, 4.2, 1.87], [1.01, 3.28, 1.88], [1.95, 2.85, 8.62], [8.17, 7.1, 2.24], [1.84, 6.44, 7.19], [9.13, 9.42, 3.17], [5.6, 5.57, 9.31], [9.24, 1.16, 7.98]], "H": [[4.08, 5.47, 1.09], [7.92, 4.61, 9.67], [3.68, 1.45, 8.19], [4.29, 3.3, 9.04], [2.38, 4.46, 2.91], [2.37, 0.03, 8.78], [8.14, 8.99, 3.06], [9.74, 8.3, 8.96], [0.9, 8.89, 7.63], [0.94, 3.28, 3.91], [4.25, 3.87, 4.17], [8.26, 6.98, 8.61], [4.13, 0.8, 0.59], [9.42, 4.2, 3.25], [4.08, 3.53, 7.16], [0.98, 0.74, 6.53], [0.86, 8.63, 6.0], [0.53, 7.7, 0.73], [4.22, 1.72, 3.1], [1.17, 6.02, 1.45], [0.13, 3.29, 5.56], [2.02, 7.93, 1.54], [5.66, 0.04, 0.64], [9.5, 7.6, 7.38], [2.68, 4.22, 4.89], [4.88, 8.62, 5.31], [6.21, 9.45, 2.26], [8.57, 4.87, 6.82], [2.48, 1.88, 3.03], [8.31, 4.97, 2.48], [5.69, 9.65, 3.86], [2.3, 2.0, 5.44], [2.46, 4.53, 7.64], [3.05, 3.66, 1.5], [8.42, 2.96, 8.84], [1.68, 3.35, 6.64], [9.39, 5.46, 0.38], [3.86, 5.16, 6.59], [0.26, 6.22, 2.92], [0.0, 5.21, 4.7], [6.15, 5.01, 8.55], [5.32, 7.01, 5.55], [9.74, 0.99, 8.92], [9.62, 4.82, 8.33], [4.58, 5.66, 8.94], [5.94, 7.31, 0.7]], "Si": [[6.13, 4.55, 6.25], [7.64, 2.74, 6.51], [7.09, 2.61, 3.25], [3.12, 9.39, 3.84], [3.97, 6.61, 3.08], [7.87, 9.38, 5.84], [6.85, 7.5, 3.53], [6.16, 8.29, 8.27], [6.58, 6.86, 6.36], [4.46, 1.05, 6.03], [6.91, 4.65, 4.18], [6.49, 1.34, 5.14], [2.14, 6.8, 4.55]]}}, "density": {"method": "It's an input.", "g_per_cm3": 2.28}, "pressure": {"method": "The static pressure at that density, in r²SCAN+rVV10 by our DFT code.", "known_error": "It was within 1.5 GPa of VASP's in 19 films. It depends on the quench, and isn't a prediction of a deposited film's stress.", "caution": "Some of these results are doubtful; see the notes after them.", "gpa": 11.6, "notes_on_the_results": {"caution": ["At this density the quenched network is strongly compressed, so the values below aren't those of a film that is free of stress."]}}, "thermal_conductivity": {"method": "Calculated by the harmonic theory of Allen and Feldman, in r²SCAN+rVV10 without spin, by our plane-wave PAW DFT code. That relaxed the cell's atoms again at its volume, to 0.003 eV/Å, and found its force constants by perturbation theory, at 500 eV and the k-point (¼, ¼, ¼). They were interpolated to 4×4×4 wavevectors. The long-ranged forces of the Born charges are left out in this cell, where the filled and empty levels at that k-point, which may be a defect's, lie within 0.5 eV, and the levels there are smeared by 0.05 eV. A mode's diffusivity sums its couplings to the others by the heat flux, and we gave that sum's delta function a Gaussian's standard deviation of 2.4 meV, which is four spacings of the lower half of the modes. The modes have Bose–Einstein statistics, and the structure is frozen at every temperature. Anharmonicity, the long free paths of sound waves, any electrons' heat and a film's interfaces are left out.", "known_error": "It failed its check, and can read far too low. For 17 films of silicon nitride, silicon and carbon at room temperature, it gave a median 0.7 of the measured value, and 0.4 to 1.0 for eight in ten. It told them apart no better than one constant does. Hydrogenated silicon came out at a third of the measured value, and a bulk diamond-like carbon at under a tenth. Three carbon films read 0.8 to 1.5 at room temperature, and 0.4 to 0.9 at 100 K.", "cautions": ["Some of these results are doubtful; see the notes after them."], "at_300_k_w_per_m_k": 1.0, "along_x_y_and_z_at_300_k_w_per_m_k": [0.74, 1.08, 1.18], "by_temperature_w_per_m_k": {"100 K": 0.372, "150 K": 0.586, "200 K": 0.758, "250 K": 0.894, "300 K": 1.0, "400 K": 1.15, "500 K": 1.25, "600 K": 1.31}, "notes_on_the_results": {"cautions": ["In this cell, halving or doubling the Gaussian changes the value at 100 K by 16%."]}}, "run_times": ["r²SCAN+rVV10 relaxation, perturbation theory and Allen–Feldman sums in our DFT code (131 atoms): 617 s on 16 vCPUs (AMD EPYC)."]}